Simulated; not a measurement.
{"formula": "Hf3ZrAl8", "space_group": "R3m", "property": "orbital make-up of the electronic states", "method": {"name": "r²SCAN, with Löwdin's projections of the states", "program": "our DFT code", "known_error": "In our tests on 61 crystals, our DFT code and VASP agreed within 0.05 eV on a centre and 1 point on a share nine times in ten, but another choice of orbitals often changes a share by 10 to 60% of itself, and typically moves a centre by 0.1 eV, or by 0.3 for an early metal's d and 0.7 for a metal's p."}, "notes": ["Our DFT code projects the states on free atoms' orbitals, made orthogonal by Löwdin's method, and our own script averages over energy, so counts and shares are approximate.", "A shell's centre is the mean energy of the middle 80% of its filled states, over all its element's atoms, and its marks are the means around their 10% and 90% points. Its count includes its share of the bonds, so a formally empty shell has one too.", "Energies are from the Fermi level, and states are counted down to −17 eV. A shell may have gaps between its marks, so its centre is a mean and needn't be a level. Weight in a distant band can pull a mark far out, and the centre too.", "Densities of states are of both spins, and are converged to about 5%, except beside narrow peaks and in dips. Those at the Fermi level are averaged over about 0.1 eV, so beside a steep edge they take in its tail.", "The rest of the states lies in shells that aren't named, such as most elements' outer s, or in no orbital, as between the atoms. Most metals' empty p shells aren't projected on, so their neighbours' counts and shares take in part of that weight.", "These states are calculated without spin–orbit coupling, which would split Hf 5d."], "values": {"filled_shells": {"Hf 5d": {"electrons_per_atom": 3.2, "centre_eV": -2.0, "lower_mark_eV": -5.4, "upper_mark_eV": -0.3}, "Zr 4d": {"electrons_per_atom": 3.2, "centre_eV": -1.86, "lower_mark_eV": -5.0, "upper_mark_eV": -0.3}, "Al 3p": {"electrons_per_atom": 2.3, "centre_eV": -4.02, "lower_mark_eV": -8.3, "upper_mark_eV": -1.3}}, "states_at_the_fermi_level_per_eV_per_atom": 0.22, "mean_states_per_eV_per_atom_in_ranges_from_the_fermi_level": {"−1.5 to 0 eV": 0.51, "−0.3 to 0 eV": 0.42, "0 to 0.3 eV": 0.18, "0 to 1.5 eV": 0.53}, "shares_at_the_fermi_level_percent": {"Hf 5d": 60, "Zr 4d": 23, "Al 3p": 7, "the rest": 10}, "states_at_the_fermi_level_per_eV_per_atom_of_its_element": {"Hf 5d": 0.53, "Zr 4d": 0.61, "Al 3p": 0.025}}, "structure": {"cell": {"a": 5.269, "c": 25.788}, "sites": [["Hf", "3a", 0, 0, 0], ["Hf", "3a", 0, 0, 0.1249], ["Hf", "3a", 0, 0, 0.4993], ["Zr", "3a", 0, 0, 0.625], ["Al", "3a", 0, 0, 0.3124], ["Al", "3a", 0, 0, 0.8123], ["Al", "9b", 0.1665, 0.8335, 0.3958], ["Al", "9b", 0.1667, 0.8333, 0.8954]], "relaxed_in": "r²SCAN", "starting_structure": "a calculated one from the Alexandria database"}, "ground_state": {"method": "r²SCAN", "program": "our DFT code", "energy_above_hull_meV_per_atom": 5, "magnetic_order": "none"}, "notes_on_the_results": {"notes": ["Within 1.5 eV of the Fermi level the density of states, per eV and atom and averaged over about 0.1 eV, is highest (0.82) at −1.00 eV. It stays above half of that from −1.88 to −0.68 eV, which reaches beyond those 1.5 eV. Within 1.5 eV of the Fermi level it is lowest (0.14) at +0.10 eV."]}, "run_times": {"this_property": ["Our DFT code, r²SCAN single point with density of states (12 atoms, 8×8×8 k-mesh, 15×15×15 k-mesh for the density of states): 56 s on 16 vCPUs (AMD EPYC)."]}}